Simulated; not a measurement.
{"material": "amorphous Sb₅₂Te₄₈", "family": "infrared chalcogenide glasses", "design": {"base": "Sb", "second": "Te", "second_percent": 48, "third": null, "third_percent": 0, "fourth": null, "fourth_percent": 0}, "nominal_atomic_percent": {"Sb": 52.0, "Te": 48.0}, "method": "One cell of this glass, which learned potentials quenched from the melt and DFT then relaxed. One cell's values scatter about the glass's. The melts were cooled under a load, which was chosen to bring six trial glasses near their measured densities. So fast a quench leaves more disorder than a real glass has, and the composition may really crystallise or unmix. The cells were relaxed in r²SCAN+rVV10 at one k-point, without spin, first by VASP and then more tightly by our DFT code, which moved this cell's atoms by up to 0.93 Å. The density, the neighbours, the spectrum and HSE06's levels are our DFT code's, of the cells as it left them. The moduli, the formation energy and any dielectric constant are VASP's, of the cells as VASP had left them. A cell counts as relaxed if no force is over 0.15 eV/Å. A learned potential proposes how the ions follow a strain or a field, and directions in which it slides are pinned. That can leave one cell's modulus a fifth too high. The moduli are Voigt's averages, an upper bound. Neighbours are counted within 0.4 Å of the sum of their covalent radii but not across four-membered rings, and their means are over the atoms. The mean bond length averages each kind of bond's median. The formation energy is from the elements' crystals and molecules, whose runs had their own cutoff and k-meshes, with no correction. The electrons' responses are plain r²SCAN's. The spectrum is our DFT code's, of independent electrons on a 2×2×2 mesh, with the empty bands raised by HSE06's shift. Tauc's line is fitted where α is 100,000 to 400,000 per cm. The index is at 1550 nm, from that spectrum alone. The index leaves out the defects' absorption, below the Tauc gap or under 0.25 eV in r²SCAN. A nearly gapless cell's index can be a fifth from the others'. In plain r²SCAN this cell's gap is 0.41 eV at Γ, but it has none on the spectrum's mesh, so a gap at Γ overstates its band gap.", "check_against_measurements": {"summary": "Against measurements on chalcogenide films and glasses, this method's mean error, and its root-mean-square error in a change, were: density 3% low and 4% (32 cases, and 1 with no value); Young's modulus 14% low and 20% (32 cases); index 7% high and 11% (18 cases); dielectric constant κ 4% high and 24% (8 cases, and 2 with no value); Tauc gap 22% low and 29% (27 cases). Over amorphous materials of all sorts, they were 1% high and 2% for 50 bond lengths, and 1% high and 13% for 53 coordination numbers. Between like materials the Tauc gap did no better than predicting no change. There were too few cases to judge dielectric constant κ. No formation energy or thermal conductivity was compared. The check didn't have our DFT code's relaxation, spectra and levels, so the errors with those are untested.", "properties": {"density": {"bar": "met", "least_change_taken_as_resolved": "10%"}, "Young's modulus": {"bar": "missed, with an error in a change of 20%, against a bar of 13% and 44% for predicting no change", "least_change_taken_as_resolved": "22%"}, "refractive index": {"bar": "missed, with an error in a change of 11%, against a bar of 3.5% and 22% for predicting no change", "least_change_taken_as_resolved": "13%"}, "mean bond length": {"bar": "missed, with an error in a change of 2.7% among films, against a bar of 2% and 22% for predicting no change", "least_change_taken_as_resolved": "4%"}, "mean coordination number": {"bar": "missed, with an error in a change of 13% (15% among films), against a bar of 10% and 69% for predicting no change", "least_change_taken_as_resolved": "17%"}}, "failed": {"Tauc gap, between like materials": "an error in a change of 29%, against a bar of 9% and 24% for predicting no change"}}, "atoms_in_the_cell": {"Sb": 52, "Te": 48}, "density_g_per_cm3": 6.045, "youngs_modulus_gpa": null, "mean_coordination": 2.78, "mean_bond_length_angstrom": 2.903, "formation_energy_ev_per_atom": 0.022, "refractive_index": 5.571, "tauc_gap_ev": 0.436, "bulk_modulus_gpa": null, "shear_modulus_gpa": null, "hse06_gap_between_levels_at_gamma_ev": 0.578, "failures": ["It gave no response to a field. As VASP had left it, its gap in r²SCAN is under 0.25 eV, which is too narrow for a finite field."], "structure_from_the_learned_potential": {"cubic_cell_side_angstrom": 14.909, "positions_angstrom": {"Sb": [[0.254, 5.818, 8.109], [10.433, 5.376, 8.09], [0.722, 2.651, 11.765], [3.178, 3.838, 10.828], [9.472, 6.573, 10.546], [9.916, 11.284, 11.823], [10.823, 9.287, 0.662], [2.34, 1.309, 7.419], [5.956, 8.874, 3.684], [4.642, 3.1, 13.207], [11.706, 9.808, 5.771], [5.647, 1.918, 3.627], [7.964, 9.926, 0.591], [1.182, 4.22, 4.375], [4.506, 9.052, 7.172], [13.655, 10.384, 3.637], [10.939, 0.309, 13.81], [8.381, 14.033, 2.613], [14.859, 9.955, 8.115], [14.348, 12.037, 10.698], [2.177, 2.441, 1.831], [3.507, 5.342, 14.596], [12.673, 14.653, 3.768], [6.496, 13.394, 13.048], [7.325, 4.69, 10.737], [13.22, 13.016, 14.547], [3.935, 11.908, 9.522], [4.43, 6.965, 5.18], [8.484, 8.912, 12.796], [2.529, 12.283, 13.56], [14.04, 6.2, 5.131], [14.202, 5.057, 10.782], [2.946, 10.875, 5.456], [9.713, 2.827, 12.921], [9.736, 13.217, 6.192], [6.504, 5.264, 6.472], [8.159, 12.273, 8.47], [1.607, 13.421, 2.232], [6.315, 0.496, 1.173], [7.812, 8.348, 9.031], [5.219, 12.972, 5.012], [7.602, 14.893, 5.305], [9.615, 2.262, 5.353], [4.744, 8.221, 11.878], [3.524, 10.089, 2.654], [12.106, 3.924, 1.929], [13.509, 6.498, 2.24], [9.284, 0.104, 9.558], [13.306, 2.975, 7.303], [1.523, 8.635, 14.486], [9.549, 5.38, 1.642], [9.514, 11.093, 4.296]], "Te": [[11.075, 7.834, 3.103], [6.801, 11.229, 11.236], [11.687, 4.484, 5.168], [4.422, 1.838, 9.271], [3.078, 0.993, 14.412], [1.556, 10.406, 11.678], [14.794, 1.814, 5.084], [0.165, 14.087, 12.621], [11.74, 0.587, 6.937], [10.365, 6.969, 13.978], [0.829, 4.38, 0.271], [7.032, 10.632, 6.139], [13.329, 7.76, 11.462], [3.31, 0.285, 4.3], [7.904, 4.212, 3.87], [8.584, 3.158, 8.098], [6.807, 7.42, 1.398], [8.039, 3.374, 0.184], [0.29, 11.187, 0.772], [7.372, 0.737, 11.552], [8.537, 7.243, 6.453], [0.134, 1.343, 9.29], [9.168, 12.924, 14.362], [0.697, 8.923, 5.512], [10.469, 1.209, 2.487], [0.172, 12.72, 4.624], [14.368, 0.328, 1.402], [1.513, 12.592, 8.192], [11.896, 3.629, 10.057], [12.321, 3.524, 13.935], [10.157, 10.083, 9.014], [5.423, 13.782, 7.933], [5.529, 12.755, 1.9], [11.613, 14.554, 11.121], [4.398, 4.164, 2.425], [12.832, 11.941, 7.258], [4.501, 9.955, 14.19], [2.329, 6.722, 12.327], [3.76, 13.935, 11.515], [12.618, 10.631, 12.68], [2.832, 4.013, 6.678], [5.426, 6.06, 9.139], [11.616, 12.22, 2.398], [2.027, 7.692, 2.281], [2.223, 7.869, 8.831], [6.314, 6.16, 13.137], [12.874, 7.577, 8.289], [13.88, 7.369, 14.252]]}}, "structure_relaxed_by_dft": {"cubic_cell_side_angstrom": 15.069, "positions_angstrom": {"Sb": [[0.331, 5.988, 8.213], [10.422, 4.927, 8.398], [0.687, 2.848, 11.938], [3.187, 3.963, 11.046], [9.448, 6.344, 10.693], [9.999, 11.497, 12.008], [11.001, 9.306, 0.713], [2.309, 1.507, 7.616], [6.167, 9.017, 3.735], [4.626, 3.032, 13.385], [11.903, 9.843, 5.827], [5.741, 1.897, 3.595], [8.148, 10.028, 0.577], [1.199, 4.491, 4.503], [4.635, 9.474, 7.309], [13.949, 10.4, 3.825], [11.18, 0.272, 13.679], [8.342, 14.138, 2.573], [15.003, 10.112, 8.311], [14.58, 12.076, 10.892], [2.169, 2.563, 1.926], [3.66, 5.394, 14.771], [12.766, 14.757, 3.658], [6.687, 13.765, 13.005], [7.111, 4.704, 10.827], [13.437, 13.041, 14.626], [3.938, 12.179, 9.624], [4.51, 7.342, 5.37], [8.555, 9.113, 12.945], [2.637, 12.401, 13.713], [14.21, 6.416, 5.369], [14.013, 4.793, 10.62], [3.035, 11.19, 5.539], [9.729, 2.738, 12.879], [9.874, 13.335, 6.18], [6.48, 5.428, 6.466], [8.28, 12.328, 8.468], [1.579, 13.538, 2.414], [6.373, 0.525, 1.107], [8.015, 8.265, 9.106], [5.308, 13.195, 5.19], [7.767, 0.026, 5.289], [9.752, 2.309, 5.129], [4.569, 8.376, 12.018], [3.695, 10.264, 2.83], [12.17, 3.701, 1.587], [13.497, 6.332, 2.332], [9.867, 0.648, 9.33], [13.332, 3.053, 7.131], [1.536, 8.725, 14.902], [9.619, 5.24, 1.482], [9.808, 11.162, 4.295]], "Te": [[11.124, 7.773, 3.121], [6.855, 11.438, 11.399], [11.829, 4.508, 5.101], [4.391, 1.922, 9.47], [3.051, 1.064, 14.715], [1.68, 10.486, 11.894], [14.992, 2.031, 5.087], [0.255, 14.143, 12.766], [11.921, 0.58, 6.952], [10.477, 7.184, 13.999], [0.943, 4.517, 0.313], [7.202, 10.774, 6.34], [13.376, 7.444, 11.449], [3.445, 0.32, 4.409], [8.07, 4.288, 3.786], [8.364, 3.033, 7.891], [6.863, 7.603, 1.42], [8.095, 3.243, 0.118], [0.283, 11.362, 0.861], [7.595, 0.849, 11.411], [8.763, 7.1, 6.599], [0.151, 1.482, 9.483], [9.318, 13.205, 14.403], [0.794, 9.067, 5.707], [10.594, 1.196, 2.343], [0.037, 12.883, 4.757], [14.607, 0.29, 1.441], [1.436, 12.825, 8.451], [11.542, 2.85, 10.212], [12.381, 3.652, 13.833], [10.199, 10.153, 9.135], [5.432, 14.024, 8.038], [5.675, 12.926, 1.93], [11.838, 14.396, 11.123], [4.466, 4.167, 2.519], [12.962, 11.98, 7.38], [4.493, 9.98, 14.359], [2.247, 6.784, 12.658], [3.831, 14.142, 11.691], [12.725, 10.72, 12.911], [2.774, 4.244, 6.861], [5.406, 6.116, 9.071], [11.775, 12.33, 2.443], [2.208, 7.852, 2.496], [2.279, 7.953, 8.931], [6.301, 6.339, 13.129], [13.011, 7.705, 8.673], [13.946, 7.626, 14.947]]}}, "structure_as_vasp_had_left_it": {"cubic_cell_side_angstrom": 15.043, "positions_angstrom": {"Sb": [[0.125, 5.959, 8.178], [10.444, 5.422, 8.188], [0.737, 2.795, 11.85], [3.24, 3.936, 10.94], [9.468, 6.735, 10.569], [10.047, 11.71, 11.926], [10.996, 9.081, 0.428], [2.436, 1.331, 7.532], [6.03, 8.98, 3.673], [4.676, 3.126, 13.334], [11.677, 9.834, 5.887], [5.699, 1.921, 3.662], [8.175, 10.009, 0.56], [1.173, 4.049, 4.482], [4.424, 9.136, 7.117], [13.639, 10.354, 3.756], [11.254, 0.532, 14.037], [8.383, 14.184, 2.564], [14.963, 10.111, 8.178], [14.507, 12.303, 10.924], [2.183, 2.458, 1.84], [3.607, 5.442, 14.72], [12.652, 14.542, 3.735], [6.732, 13.698, 13.376], [7.322, 4.83, 10.833], [13.474, 13.089, 14.795], [3.897, 12.062, 9.516], [4.448, 7.062, 5.118], [8.469, 9.409, 12.766], [2.698, 12.331, 13.653], [14.245, 6.125, 5.082], [14.214, 5.173, 10.879], [2.91, 11.033, 5.421], [9.562, 2.596, 12.925], [9.931, 13.377, 6.068], [6.481, 5.261, 6.473], [8.433, 12.544, 8.416], [1.631, 13.447, 2.483], [6.353, 0.554, 1.156], [7.785, 8.442, 8.954], [5.26, 13.103, 5.1], [7.678, 15.04, 5.313], [9.645, 2.311, 5.46], [4.683, 8.299, 11.908], [3.569, 10.213, 2.679], [12.259, 3.663, 1.748], [13.703, 6.225, 2.137], [9.943, 0.513, 9.563], [13.446, 2.98, 7.465], [1.443, 8.764, 14.586], [9.782, 5.292, 1.565], [9.469, 11.079, 4.388]], "Te": [[11.408, 7.865, 2.977], [6.871, 11.442, 11.499], [11.871, 4.405, 5.202], [4.489, 1.867, 9.435], [3.118, 1.045, 14.535], [1.622, 10.556, 11.742], [14.955, 1.675, 5.304], [0.332, 14.215, 12.892], [11.864, 0.615, 7.316], [10.405, 6.637, 14.166], [0.936, 4.436, 0.217], [7.157, 10.841, 6.359], [13.278, 7.974, 11.567], [3.273, 0.227, 4.328], [7.86, 4.058, 3.929], [8.526, 3.251, 8.062], [6.89, 7.572, 1.389], [8.127, 3.353, 0.191], [0.194, 11.203, 0.909], [7.511, 0.798, 11.685], [8.547, 7.238, 6.434], [0.212, 1.392, 9.438], [9.323, 13.116, 14.53], [0.671, 8.996, 5.586], [10.537, 1.179, 2.45], [15.03, 12.8, 4.735], [14.558, 0.254, 1.559], [1.458, 12.752, 8.311], [11.934, 3.672, 10.169], [12.482, 3.334, 13.968], [10.127, 10.253, 9.118], [5.353, 13.986, 7.96], [5.585, 12.934, 1.885], [11.98, 14.72, 11.377], [4.409, 4.171, 2.507], [12.887, 11.967, 7.335], [4.502, 9.887, 14.284], [2.309, 6.764, 12.474], [3.924, 13.996, 11.629], [12.705, 10.832, 12.796], [2.813, 4.07, 6.82], [5.462, 6.156, 9.176], [11.626, 12.258, 2.374], [1.945, 7.886, 2.31], [2.281, 7.873, 8.819], [6.363, 6.318, 13.162], [12.875, 7.736, 8.518], [14.022, 7.293, 14.333]]}}, "notes_on_the_results": {"why_null": "Values of youngs_modulus_gpa, bulk_modulus_gpa and shear_modulus_gpa that aren't known to be sound are left out."}, "run_times": ["melt and quench on a learned NEP in LAMMPS, and an anneal on PET-MAD-S 1.6, 6 runs (100 atoms): 1,256 to 1,446 s each on 4 vCPUs (AMD EPYC, Intel Xeon).", "r²SCAN+rVV10 relaxation in our DFT code, 6 runs (100 atoms): 59 to 474 s each on 8 vCPUs (AMD EPYC, Intel Xeon).", "r²SCAN optical spectrum and HSE06 levels in our DFT code, 6 runs (100 atoms): 127 to 314 s each on 16 vCPUs (AMD EPYC, Intel Xeon)."]}